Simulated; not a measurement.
{"formula": "C6H6N2O", "space_group": "P2_1/c", "property": "Bader charges", "method": {"name": "r²SCAN+rVV10, with Bader's analysis of the density", "program": "our DFT code", "known_error": "In our tests on over 100 crystals, our DFT code's and VASP's mean charges of an element differed by 0.01 e in the median, and by about 0.3 e at most, in perchlorates, where our DFT code's match a calculation with all the electrons."}, "notes": ["Sites are numbered by element in the order of the structure's list, and are given only where an element's atoms differ by 0.05 e or more.", "A Bader charge is not an oxidation state: in a salt it's usually smaller, and in an alloy it also counts how the atoms share the space.", "Our own script averages the atoms' charges, and gives any maximum of the density on a bond between two like atoms of a non-metal or metalloid to those atoms.", "The remaining notes are on the crystal's structure and ground state.", "In a crystal of molecules, the gap in r²SCAN+rVV10 was typically 35 to 45% narrower than by G₀W₀ in our tests."], "values": {"mean_charges_e": {"C": 0.43, "H": 0.22, "O": -1.27, "N": -1.32}, "charges_of_unlike_sites_e": {"C1": 0.56, "C2": 0.55, "C3": -0.04, "C4": -0.03, "C5": -0.04, "C6": 1.55, "H1": 0.1, "H2": 0.09, "H3": 0.08, "H4": 0.08, "H5": 0.5, "H6": 0.5, "N1": -1.29, "N2": -1.35}, "mean_basin_volumes_Å3": {"C": 9.6, "H": 4.9, "O": 16.6, "N": 16.6}}, "structure": {"cell": {"a": 9.992, "b": 5.662, "c": 9.882, "beta": 100.2}, "sites": [["C", "4e", 0.0877, 0.0691, 0.1735], ["C", "4e", 0.1567, 0.1872, 0.5147], ["C", "4e", 0.1866, 0.5974, 0.66], ["C", "4e", 0.2556, 0.1543, 0.9903], ["C", "4e", 0.2728, 0.5539, 0.5663], ["C", "4e", 0.3776, 0.7279, 0.5411], ["H", "4e", 0.0176, 0.0356, 0.2437], ["H", "4e", 0.1414, 0.0205, 0.46], ["H", "4e", 0.1932, 0.7592, 0.7194], ["H", "4e", 0.3197, 0.1929, 0.9154], ["H", "4e", 0.4082, 0.6517, 0.2408], ["H", "4e", 0.494, 0.4992, 0.1261], ["O", "4e", 0.4094, 0.7569, 0.9251], ["N", "4e", 0.0733, 0.2276, 0.6041], ["N", "4e", 0.433, 0.6354, 0.1458]], "relaxed_in": "r²SCAN+rVV10", "starting_structure": "a measured one from the Crystallography Open Database"}, "ground_state": {"method": "r²SCAN+rVV10", "program": "our DFT code", "energy_above_hull_meV_per_atom": 181, "magnetic_order": "none"}, "notes_on_the_results": {"notes": ["The remaining notes are on the crystal's structure and ground state.", "Its volume ends 5% smaller than in the measured structure from which it began. The calculation leaves out thermal and zero-point expansion."]}, "run_times": {"this_property": ["Our DFT code, r²SCAN+rVV10 single point with Bader charges (60 atoms, 72 k-points): 28 s on 16 vCPUs (AMD EPYC)."]}}